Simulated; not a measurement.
{"formula": "CsTl2ZnCl5", "space_group": "I4/mcm", "property": "orbital make-up of the electronic states", "method": {"name": "r²SCAN+rVV10, with Löwdin's projections of the states", "program": "our DFT code", "known_error": "In our tests on 61 crystals, our DFT code and VASP agreed within 0.05 eV on a centre and 1 point on a share nine times in ten, but another choice of orbitals often changes a share by 10 to 60% of itself, and typically moves a centre by 0.1 eV, or by 0.3 for an early metal's d and 0.7 for a metal's p."}, "notes": ["Our DFT code projects the states on free atoms' orbitals, made orthogonal by Löwdin's method, and our own script averages over energy, so counts and shares are approximate.", "A shell's centre is the mean energy of the middle 80% of its filled states, over all its element's atoms, and its marks are the means around their 10% and 90% points. Its count includes its share of the bonds, so a formally empty shell has one too.", "In our tests against measurement (in arXiv:1505.05245 and arXiv:2007.11150), r²SCAN put the d states of Zn and Cd 1.6 to 3.2 eV too high.", "Energies are from the valence-band top, and states are counted down to −17 eV. A shell may have gaps between its marks, so its centre is a mean and needn't be a level. Weight in a distant band can pull a mark far out, and the centre too.", "The shares of the highest filled and the lowest empty state are means over any states that are degenerate with them. Those within 0.3 eV can differ, since a flatter band nearby can outweigh that state.", "The rest of the states lies in shells that aren't named, such as most elements' outer s, or in no orbital, as between the atoms. Most metals' empty p shells aren't projected on, so their neighbours' counts and shares take in part of that weight.", "The empty d shell of Cs isn't projected on, so the other atoms' shares take in part of that weight.", "These states are calculated without spin–orbit coupling, which would split Cs 5p and Tl 6p.", "The remaining notes are on the crystal's structure and ground state.", "Without spin–orbit coupling, the gap in r²SCAN+rVV10 of a halide of Tl or Pb is typically about 10% too narrow.", "With spin–orbit coupling a gap in r²SCAN+rVV10 is usually too narrow, so it needn't be nearer the real one than the gap without."], "values": {"filled_shells": {"Cs 5p": {"electrons_per_atom": 6.0, "centre_eV": -6.47, "lower_mark_eV": -6.6, "upper_mark_eV": -5.8}, "Tl 6s": {"electrons_per_atom": 1.9, "centre_eV": -3.05, "lower_mark_eV": -4.8, "upper_mark_eV": -0.3}, "Tl 6p": {"electrons_per_atom": 0.8, "centre_eV": null, "lower_mark_eV": null, "upper_mark_eV": -1.1}, "Zn 3d": {"electrons_per_atom": 10.0, "centre_eV": -5.76, "lower_mark_eV": -5.9, "upper_mark_eV": -4.4}, "Cl 3p": {"electrons_per_atom": 5.6, "centre_eV": -1.91, "lower_mark_eV": -4.2, "upper_mark_eV": -0.7}}, "shares_within_0.3_eV_of_the_valence_band_top_percent": {"Cl 3p": 70, "Tl 6s": 26, "Tl 6p": 2, "the rest": 1}, "shares_within_0.3_eV_of_the_conduction_band_bottom_percent": {"Tl 6p": 61, "Cl 3p": 11, "Tl 6s": 1, "the rest": 28}, "shares_of_the_highest_filled_state_percent": {"Cl 3p": 67, "Tl 6s": 31, "Tl 6p": 1, "the rest": 1}, "shares_of_the_lowest_empty_state_percent": {"Tl 6p": 65, "Cl 3p": 11, "Tl 6s": 1, "the rest": 23}}, "structure": {"cell": {"a": 8.528, "c": 14.292}, "sites": [["Cs", "4a", 0, 0, 0.25], ["Tl", "8h", 0.1614, 0.6614, 0], ["Zn", "4b", 0, 0.5, 0.25], ["Cl", "4c", 0, 0, 0], ["Cl", "16l", 0.1471, 0.6471, 0.3483]], "relaxed_in": "r²SCAN+rVV10", "starting_structure": "a calculated one from the Alexandria database"}, "ground_state": {"method": "r²SCAN+rVV10", "program": "our DFT code", "energy_above_hull_meV_per_atom": 0, "magnetic_order": "none"}, "notes_on_the_results": {"notes": ["Part of Tl 6p lies far down, among the s bands, which pull its lower mark down to −14.5 eV, and can pull its centre too, which comes out at −4.86 eV, so neither is given as a value.", "The highest energy at which Cs 5p holds most of the states is −6.32 eV, and the next band begins 0.35 eV above that."]}, "run_times": {"this_property": ["Our DFT code, r²SCAN+rVV10 single point with density of states (18 atoms, 4×4×4 k-mesh, 8×8×8 k-mesh for the density of states): 25 s on 16 vCPUs (AMD EPYC)."]}}